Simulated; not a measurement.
{"formula": "Ba2CaZn3", "space_group": "Cmmm", "property": "orbital make-up of the electronic states", "method": {"name": "r²SCAN, with Löwdin's projections of the states", "program": "our DFT code", "known_error": "In our tests on 61 crystals, our DFT code and VASP agreed within 0.05 eV on a centre and 1 point on a share nine times in ten, but another choice of orbitals often changes a share by 10 to 60% of itself, and typically moves a centre by 0.1 eV, or by 0.3 for an early metal's d and 0.7 for a metal's p."}, "notes": ["Our DFT code projects the states on free atoms' orbitals, made orthogonal by Löwdin's method, and our own script averages over energy, so counts and shares are approximate.", "A shell's centre is the mean energy of the middle 80% of its filled states, over all its element's atoms, and its marks are the means around their 10% and 90% points. Its count includes its share of the bonds, so a formally empty shell has one too.", "In our tests against measurement (in arXiv:1505.05245 and arXiv:2007.11150), r²SCAN put the d states of Zn and Cd 1.6 to 3.2 eV too high.", "Energies are from the Fermi level, and states are counted down to −17 eV. A shell may have gaps between its marks, so its centre is a mean and needn't be a level. Weight in a distant band can pull a mark far out, and the centre too.", "Densities of states are of both spins, and are converged to about 5%, except beside narrow peaks and in dips. Those at the Fermi level are averaged over about 0.1 eV, so beside a steep edge they take in its tail.", "The empty d shells of Ba and Ca are projected on for the shares, and not for the counts.", "The d shells of Ba and Ca are wide enough to take in part of the neighbours' states, so their weight at the Fermi level can be too high.", "These states are calculated without spin–orbit coupling, which would split Ba 5p."], "caution": "Some of these results are doubtful; see the notes after them.", "values": {"filled_shells": {"Ba 5p": {"electrons_per_atom": 6.0, "centre_eV": -14.02, "lower_mark_eV": -14.5, "upper_mark_eV": -13.7}, "Zn 3d": {"electrons_per_atom": 10.0, "centre_eV": -7.19, "lower_mark_eV": -7.3, "upper_mark_eV": -7.1}}, "states_at_the_fermi_level_per_eV_per_atom": 0.71, "mean_states_per_eV_per_atom_in_ranges_from_the_fermi_level": {"−1.5 to 0 eV": 0.62, "−0.3 to 0 eV": 0.84, "0 to 0.3 eV": 0.67, "0 to 1.5 eV": 0.69}, "shares_at_the_fermi_level_percent": {"Ba 5d": 45, "Ca 3d": 14, "the rest": 41}, "states_at_the_fermi_level_per_eV_per_atom_of_its_element": {"Ba 5d": 0.96, "Ca 3d": 0.6, "Zn 3d": 0.005}}, "structure": {"cell": {"a": 5.587, "b": 16.83, "c": 7.786}, "sites": [["Ba", "2a", 0, 0, 0], ["Ba", "2d", 0, 0, 0.5], ["Ba", "4i", 0, 0.3336, 0], ["Ca", "4j", 0, 0.3332, 0.5], ["Zn", "4l", 0, 0.5, 0.2698], ["Zn", "8n", 0, 0.1741, 0.2926]], "relaxed_in": "r²SCAN", "starting_structure": "a calculated one from the Alexandria database"}, "ground_state": {"method": "r²SCAN", "program": "our DFT code", "energy_above_hull_meV_per_atom": 75, "magnetic_order": "none"}, "notes_on_the_results": {"notes": ["Within 1.5 eV of the Fermi level the density of states, per eV and atom and averaged over about 0.1 eV, is highest (0.99) at −0.35 eV. Within 1.5 eV of the Fermi level it is lowest (0.20) at the lower end of that range.", "The rest of the states lies in shells that aren't named, such as most elements' outer s, or in no orbital, as between the atoms. At the Fermi level it is so large that the named shells are a poor description. Most metals' empty p shells aren't projected on, so their neighbours' counts and shares take in part of that weight."]}, "run_times": {"this_property": ["Our DFT code, r²SCAN single point with density of states, 2 runs (12 atoms, 245 k-points, 1,521-point k-mesh for the density of states): 56 to 57 s each on 16 vCPUs (AMD EPYC).", "Of these, the runs added for the analysis of the shells (methods run: r²SCAN) used 15 vCPU-minutes.", "Of these, the runs added for the analysis of the Fermi level (methods run: r²SCAN) used 15 vCPU-minutes.", "A calculation may also rest on runs that weren't added for it."]}}